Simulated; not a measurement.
{"formula": "Fe2Rh3", "space_group": "C2/m", "property": "orbital make-up of the electronic states", "method": {"name": "r²SCAN, with Löwdin's projections of the states", "program": "our DFT code", "known_error": "In our tests on 61 crystals, our DFT code and VASP agreed within 0.05 eV on a centre and 1 point on a share nine times in ten, but another choice of orbitals often changes a share by 10 to 60% of itself, and typically moves a centre by 0.1 eV, or by 0.3 for an early metal's d and 0.7 for a metal's p."}, "notes": ["Our DFT code projects the states on free atoms' orbitals, made orthogonal by Löwdin's method, and our own script averages over energy, so counts and shares are approximate.", "A shell's centre is the mean energy of the middle 80% of its filled states, over all its element's atoms, and its marks are the means around their 10% and 90% points. Its count includes its share of the bonds, so a formally empty shell has one too.", "Energies are from the Fermi level, and states are counted down to −12 eV. A shell may have gaps between its marks, so its centre is a mean and needn't be a level. Weight in a distant band can pull a mark far out, and the centre too.", "Densities of states are of both spins, and are converged to about 5%, except beside narrow peaks and in dips. Those at the Fermi level are averaged over about 0.1 eV, so beside a steep edge they take in its tail.", "The rest of the states lies in shells that aren't named, such as most elements' outer s, or in no orbital, as between the atoms. Most metals' empty p shells aren't projected on, so their neighbours' counts and shares take in part of that weight.", "The remaining notes are on the crystal's structure and ground state.", "r²SCAN puts the magnetic metals Cr, Fe and Co too low in energy beside many of their compounds, so one that has been made can seem unstable, most of all where that element is among its competing phases.", "r²SCAN can give a metal moments that are too large, or that the real one lacks, and can choose the wrong order."], "values": {"filled_shells": {"Fe 3d": {"electrons_per_atom": 6.5, "centre_eV": -3.38, "lower_mark_eV": -5.3, "upper_mark_eV": -0.9}, "Rh 4d": {"electrons_per_atom": 8.3, "centre_eV": -2.87, "lower_mark_eV": -5.2, "upper_mark_eV": -0.7}}, "states_at_the_fermi_level_per_eV_per_atom": 0.96, "mean_states_per_eV_per_atom_in_ranges_from_the_fermi_level": {"−1.5 to 0 eV": 1.19, "−0.3 to 0 eV": 1.06, "0 to 0.3 eV": 0.86, "0 to 1.5 eV": 0.94}, "shares_at_the_fermi_level_percent": {"Rh 4d": 55, "Fe 3d": 35, "the rest": 10}, "states_at_the_fermi_level_per_eV_per_atom_of_its_element": {"Fe 3d": 0.85, "Rh 4d": 0.87}}, "structure": {"cell": {"a": 8.87, "b": 2.705, "c": 6.376, "beta": 119.22}, "sites": [["Fe", "4i", 0.4052, 0, 0.6053], ["Rh", "2a", 0, 0, 0], ["Rh", "4i", 0.2015, 0, 0.7861]], "relaxed_in": "r²SCAN", "starting_structure": "a calculated one from the Alexandria database"}, "ground_state": {"method": "r²SCAN", "program": "our DFT code", "energy_above_hull_meV_per_atom": 120, "magnetic_order": "antiferromagnetic"}, "notes_on_the_results": {"notes": ["Within 1.5 eV of the Fermi level the density of states, per eV and atom and averaged over about 0.1 eV, is highest (1.46) at −1.45 eV. Within 1.5 eV of the Fermi level it is lowest (0.85) at +0.65 eV."]}, "run_times": {"this_property": ["Our DFT code, r²SCAN single point with density of states (10 atoms, 14×14×14 k-mesh, 25×25×25 k-mesh for the density of states, spin-polarised): 3.6 min on 16 vCPUs (AMD EPYC)."]}}